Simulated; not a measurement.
{"molecule": "GeH(NH2)", "what": "The cross section and rate for the ionisation of amidohydridogermanium by electrons, with its polarisability, in the gas", "formula": "H3GeN", "ligands": {"NH2": "amido"}, "about": "Each species is calculated as one molecule in vacuum, in its lowest form found. Molecules are chosen to fill series, and some have never been made.", "series": ["The ions of MH(NH2), in the gas", "The ions of Ge(NH2)X, in the gas", "The ions of GeHX, in the gas", "The ions of GeHₙ(NH2), in the gas", "The ions of GeH₂₋ₙ(NH2)ₙ, in the gas", "The ions of GeH(NH2)ₙ, in the gas"], "method": {"structure": "The lowest form found of the neutral, a singlet, from starts that the learned potential OrbMol-v2 proposed. It was relaxed in ωB97X-D3(BJ), in PySCF.", "cross_section": "The binary-encounter-Bethe (BEB) model of Kim and Rudd (Phys. Rev. A 50, 3954), a formula with no fitted constant, on the binding and kinetic energies of Hartree–Fock orbitals from PySCF 2.15.1. Those are in def2-TZVP. The level with the largest share (96%) of the orbital that ωB97X-D3(BJ)'s ion lacks is moved to ωB97M-V's vertical ionisation energy, as is any that lies above that, and the others keep Hartree–Fock's energies, which are often too deep. The rates depend strongly on those levels, so they're rougher than the peak. It's the total over all the ions that a collision gives, but leaves out excitation followed by autoionisation. Orbitals of like energies are listed together. Atoms beyond Ne have that basis uncontracted, and SBKJC core potentials, after Huo and Kim (Chem. Phys. Lett. 319, 576). Ionisation from those cores is left out.", "on_G₀W₀'s_levels": "The same sum, on ωB97X-D3(BJ)'s orbitals in that basis, with their binding energies from PySCF's G₀W₀ (density-fitted, by analytic continuation), and with no level moved. Each estimates a band of the photoelectron spectrum, without spin–orbit coupling, though beyond about 20 eV a real band often breaks up into satellites. Levels that DFT puts deeper than 40 eV only keep DFT's energies, and are marked so. A level's make-up is Löwdin's, in the free atoms' orbitals.", "dipole_and_polarisability": "ωB97M-V without its VV10 term, in PySCF, with all electrons in x2c-TZVPPall and diffuse functions. The polarisability is the electronic part alone, from the dipole in small static fields."}, "checks_against_measurements": ["On 13 measured peak cross sections of main-group molecules (etchants, CO2 and halides of Si, Ga, Ge and Sn), BEB on Hartree–Fock's levels is off by a mean of 1.54 Å² (20.6%), and it misses the limits that were set beforehand (20% in values, 50% in their differences, and 85% of those with the right sign). Its mean signed error is -9.8%, and its largest is 3.71 Å². Its differences between related molecules are 38% off, and 10 of the 11 that are clearly not zero have the right sign. On those 13, BEB on G₀W₀'s levels is off by 22.7%, and misses the limits too. On 7 more (alcohols, oxides of nitrogen and C2H2), which are too few to judge, the two are off by 12.5% and 20.6%, or 16.1% and 19.5% with a rough value for SiMe4.", "The rates, and the cross sections away from the peak, aren't checked.", "On 240 measured photoelectron bands up to 20 eV, of 50 small closed-shell molecules with no metal (matched in order), G₀W₀ is off by a mean of 0.24 eV (1.6%) and at most 1.0 eV, which passes the limit of 3% that was set beforehand. On 58 measured first bands of closed shells, many with heavy atoms, G₀W₀ is off by a mean of 0.15 eV (1.3%) and at most 0.5 eV, which passes the limit of 3% that was set beforehand. Radicals' aren't checked.", "On 16 measured polarisabilities (of hydrides, halides, three metallocenes and OsO4), ωB97M-V is off by a mean of 0.31 Å³ (3.6%), which passes the limit of 6% that was set beforehand, as do its trends. It had no case like this one, so this counts as unchecked."], "vertical_ionisation_energy_eV": {"ωB97M-V": 9.08, "PBE0-D3(BJ)": 9.0, "r²SCAN-D4": 8.96, "B2GP-PLYP-D3(BJ)": 9.03, "CCSD(T)": 9.14}, "Hartree–Fock_orbitals_[binding_eV,kinetic_eV,electrons]": [[9.0, 13.8, 2, "moved to the ionisation energy"], [11.2, 36.4, 2], [13.2, 25.5, 2], [17.9, 34.9, 2], [18.8, 21.1, 2], [30.6, 48.5, 2], [423.1, 601.9, 2]], "BEB_cross_section_Å²": {"10 eV": 0.237, "12 eV": 0.823, "15 eV": 1.88, "20 eV": 3.39, "30 eV": 5.37, "50 eV": 6.66, "70 eV": 6.74, "100 eV": 6.32, "200 eV": 4.77, "500 eV": 2.7, "1000 eV": 1.61}, "its_peak": {"eV": 62, "Å²": 6.77}, "BEB_rate_coefficient_for_Maxwellian_electrons_m³_per_s": {"kT = 2 eV": {"value": 3.8e-16, "with_the_methods'_highest_and_lowest_ionisation_energies": [3.7e-16, 4.1e-16]}, "kT = 3 eV": {"value": 2.5e-15, "with_the_methods'_highest_and_lowest_ionisation_energies": [2.5e-15, 2.6e-15]}, "kT = 5 eV": {"value": 1.3e-14, "with_the_methods'_highest_and_lowest_ionisation_energies": [1.3e-14, 1.4e-14]}, "kT = 10 eV": {"value": 5.8e-14, "with_the_methods'_highest_and_lowest_ionisation_energies": [5.7e-14, 5.9e-14]}}, "on_G₀W₀'s_levels": {"G₀W₀_levels_[binding_eV,kinetic_eV,electrons,make-up]": [[9.1, 14.6, 2, "52% Ge 4p, 24% Ge 4s"], [10.5, 36.7, 2, "87% N 2p"], [12.6, 27.5, 2, "32% N 2p, 31% H 1s"], [16.9, 35.5, 2, "65% N 2p, 31% H 1s"], [17.4, 20.1, 2, "43% Ge 4s, 39% N 2p"], [26.7, 49.1, 2, "62% N 2s, 27% H 1s"], [391.9, 601.4, 2, "100% N 1s", "DFT's"]], "BEB_cross_section_Å²": {"10 eV": 0.218, "12 eV": 0.885, "15 eV": 2.03, "20 eV": 3.69, "30 eV": 5.79, "50 eV": 7.14, "70 eV": 7.2, "100 eV": 6.74, "200 eV": 5.07, "500 eV": 2.86, "1000 eV": 1.71}, "its_peak": {"eV": 61, "Å²": 7.24}, "BEB_rate_coefficient_for_Maxwellian_electrons_m³_per_s": {"kT = 2 eV": 4.1e-16, "kT = 3 eV": 2.7e-15, "kT = 5 eV": 1.4e-14, "kT = 10 eV": 6.2e-14}, "agreement": "Its first level, at 9.12 eV, is within 1% of ωB97M-V's vertical ionisation energy. Its peak is 7% above that on Hartree–Fock's levels, and its rate at kT = 3 eV is 7% above theirs."}, "in_ωB97M-V": {"dipole_moment_D": 1.29, "mean_polarisability_Å³": 6.77}, "atoms_in_ωB97X-D3(BJ)_Å": "Ge 0.000 0.000 0.000; H 1.383 0.481 -0.633; N 0.665 -1.623 0.464; H 1.608 -1.937 0.300; H 0.100 -2.318 0.926", "run_times": ["ωB97X-D3(BJ) relaxations of a neutral species, with its vibrations, and its single points in four functionals and with spin–orbit coupling, and its ions at that structure, its Hartree–Fock orbitals and its dipole in small fields, in PySCF (5 atoms): 141 s on 4 vCPUs (AMD EPYC).", "ωB97X-D3(BJ) single points of a neutral and its cation, with the neutral's Hartree–Fock orbitals and G0W0 levels, in PySCF (5 atoms): 16 s on 4 vCPUs (Intel Xeon)."]}